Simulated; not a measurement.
{"formula": "Ru2MnSi", "space_group": "Fm-3m", "property": "Raman spectrum", "method": {"name": "harmonic modes at Γ, from force constants by displacements in r²SCAN", "program": "The DFT code, with our own scripts for the modes and their symmetries", "known_error": "In our tests on 8 metals, half of 23 measured Raman lines were met within 2.1%, but three were 13 to 15% off."}, "notes": ["The lines' areas aren't calculated.", "The magnetic order has less symmetry than the atoms, and the modes are averaged over its domains, so any splitting that it causes is left out.", "Scattering by magnons is left out.", "The k-points can move a metal's low modes far: in our tests a denser mesh raised one by half in one metal, and made a large imaginary one real in another.", "The remaining notes are on the crystal's structure and ground state.", "r²SCAN can give a metal moments that are too large, or that the real one lacks, and can choose the wrong order."], "caution": "Some of these results are doubtful; see the notes after them.", "values": {"lines_allowed_by_symmetry": 1, "strongest_line_cm-1": 219, "strongest_line_percent_of_area": null, "strongest_line_efficiency_1e-9_per_cm_per_sr": null, "total_efficiency_1e-9_per_cm_per_sr": null, "lines": [{"frequency_cm-1": 219, "symmetry": "T2g", "kinetic_energy_and_motion": "Ru 100%"}], "optical_modes_by_where_symmetry_allows_them": {"Raman": "T2g", "infrared": "2T1u"}}, "structure": {"cell": {"a": 5.883}, "sites": [["Ru", "8c", 0.25, 0.25, 0.25], ["Mn", "4a", 0, 0, 0], ["Si", "4b", 0.5, 0.5, 0.5]], "relaxed_in": "r²SCAN", "starting_structure": "a calculated one from the Materials Cloud three-dimensional crystals database, as copied in the data set Massive Atomic Diversity"}, "ground_state": {"method": "r²SCAN", "program": "dft", "energy_above_hull_meV_per_atom": 0, "magnetic_order": "antiferromagnetic"}, "notes_on_the_results": {"notes": ["In r²SCAN the crystal has no gap, so any laser would be in resonance.", "A separate calculation of its harmonic spectrum, by frozen waves, found no imaginary mode at its own wavevectors.", "The remaining notes are on the crystal's structure and ground state.", "In its magnetic order, a distortion shifts atoms by up to 0.01 Å, which is averaged out in the structure that is given."]}, "run_times": {"this_property": ["r²SCAN finite-difference Γ-point phonons with their ground state (8 atoms, 864 k-points, spin-polarised): 3.9 min on 16 vCPUs (AMD EPYC)."]}}